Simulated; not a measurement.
{"formula": "Ba2NiPtO6", "space_group": "P-3m1", "property": "large polarons", "method": {"name": "r²SCAN+U (U = 2.4 eV on Ni), by Fröhlich's model and Feynman's solution of it, from the band masses, the Born charges and the vibrations at Γ", "program": "dft", "known_error": "In our tests on six simple semiconductors and halides, the electrons' coupling lay within 20% of the value that follows from measurements in five (listed by Devreese, arXiv:cond-mat/0004497) and was half of it in CuCl (whose measured phonon we took from memory), and holes, edges of d or f bands and compounds of Pb, Bi or Po weren't tested."}, "notes": ["Spin–orbit coupling is left out. Where an edge is made of the levels of Pt, other than s levels, it can change that carrier's mass severalfold, and the other values change with the mass.", "Masses are in electron masses, at the polar phonons' energy from each band edge, and α is the Fröhlich coupling. The model leaves out short-range forces, which can trap a carrier whatever its α.", "The remaining notes are on the crystal's structure and ground state.", "In a compound of low-spin Fe, Co or Ni without moments, the gap in r²SCAN+U can be too wide as well as too narrow.", "With spin–orbit coupling a gap in r²SCAN+U is usually too narrow, so it needn't be nearer the real one than the gap without."], "caution": "Some of these results are doubtful; see the notes after them.", "values": {"electron_frohlich_coupling": 5.73, "electron_polaron_binding_meV": null, "electron_polaron_mass_m_e": null, "hole_frohlich_coupling": null, "hole_polaron_binding_meV": null, "hole_polaron_mass_m_e": null, "mean_longitudinal_polar_phonon_meV": 24}, "structure": {"cell": {"a": 5.672, "c": 5.134}, "sites": [["Ba", "2d", "1/3", "2/3", 0.2148], ["Ni", "1a", 0, 0, 0], ["Pt", "1b", 0, 0, 0.5], ["O", "6i", 0.1495, 0.8505, 0.7703]], "relaxed_in": "r²SCAN+U (U = 2.4 eV on Ni)", "starting_structure": "a calculated one from the Alexandria database"}, "ground_state": {"method": "r²SCAN+U", "program": "dft", "energy_above_hull_meV_per_atom": 14, "magnetic_order": "none"}, "notes_on_the_results": {"notes": ["ε∞ is 5.26 and ε₀ is 32.6, and 1/ε∞ − 1/ε₀, as a mean over directions, is 0.153. The longitudinal polar modes that screen most lie between 7 and 78 meV. One mean stands for them only roughly.", "Electrons, at L: the conductivity mass is 2.0, and α uses ⟨√m⟩² = 2.0. Summed over the polar modes, α is 5.73, and with a mean phonon of 24 meV the length √(ħ/2mω) is 8.8 Å. The polaron is bound by 154 meV, and its mass is 13. The polaron's binding and mass count as no value, since so strongly coupled a carrier may well trap itself and hop, which a large polaron's model doesn't describe.", "Holes, at Γ: the conductivity mass is 5.5, and α uses ⟨√m⟩² = 4.7, over 2 bands. Summed over the polar modes, α is 8.68, and with a mean phonon of 25 meV the length √(ħ/2mω) is 5.7 Å. The polaron is bound by 268 meV, and its mass is 690. With the band's anisotropy, the coupling is taken to add to the polaron's mass as α = 10.22 would in a round band. The bands' mixing, which is left out, would make the polaron heavier. By direction and band, the masses run from about 1.1 to 18 or more, so one mass stands for them only roughly. The polaron's binding and mass are unsure, since so strongly coupled a carrier may well trap itself and hop, which a large polaron's model doesn't describe. None of these numbers for the holes counts as a value, since in r²SCAN+U another valley at H, or a flat stretch of the band, lies within 0.05 eV of their edge, and the model leaves that out.", "With so narrow a calculated gap, ε∞ and a light band's mass can be far off, and the polarons' values with them."]}, "run_times": {"this_property": ["r²SCAN+U DFPT Γ-point phonons, permittivity and Born charges with their ground state (10 atoms, 180 k-points, further k-points of its own for the field's response): 61 s on 16 vCPUs (Intel Xeon).", "r²SCAN+U DFPT Γ-point phonons with their ground state (10 atoms, 750 k-points): 80 s on 16 vCPUs (Intel Xeon).", "r²SCAN+U single point with band energies, 5 runs (10 atoms, 384 k-points): from 18 s (bands at 3 k-points) to 33 s (bands at 98 k-points) on 4 vCPUs (Intel Xeon), summing to 2.0 min.", "Together these used 46 vCPU-minutes."]}}